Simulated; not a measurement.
{"formula": "C2H12BI3N2", "space_group": "P2_1/m", "property": "Bader charges", "method": {"name": "r²SCAN+rVV10, with Bader's analysis of the density", "program": "our DFT code", "known_error": "In our tests on over 100 crystals, our DFT code's and VASP's mean charges of an element differed by 0.01 e in the median, and by about 0.3 e at most, in perchlorates, where our DFT code's match a calculation with all the electrons."}, "notes": ["Sites are numbered by element in the order of the structure's list, and are given only where an element's atoms differ by 0.05 e or more.", "A Bader charge is not an oxidation state: in a salt it's usually smaller, and in an alloy it also counts how the atoms share the space.", "Our own script averages the atoms' charges, and gives any maximum of the density on a bond between two like atoms of a non-metal or metalloid to those atoms.", "The values leave out spin–orbit coupling.", "The remaining notes are on the crystal's structure and ground state.", "With spin–orbit coupling a gap in r²SCAN+rVV10 is usually too narrow, so it needn't be nearer the real one than the gap without."], "caution": "The crystal's structure or ground state is in some doubt; see the notes after the results.", "structure": {"cell": {"a": 9.187, "b": 7.131, "c": 9.418, "beta": 119.37}, "sites": [["C", "2e", 0.1414, 0.25, 0.0004], ["C", "2e", 0.1642, 0.25, 0.4733], ["H", "2e", 0.2195, 0.25, 0.1324], ["H", "2e", 0.2515, 0.25, 0.4264], ["H", "4f", 0.0573, 0.1083, 0.6893], ["H", "4f", 0.0629, 0.1257, 0.96], ["H", "4f", 0.0862, 0.1252, 0.4327], ["H", "4f", 0.3246, 0.1347, 0.9643], ["H", "4f", 0.3358, 0.135, 0.6909], ["B", "2e", 0.1388, 0.25, 0.73], ["N", "2e", 0.2484, 0.25, 0.9227], ["N", "2e", 0.259, 0.25, 0.6544], ["I", "2e", 0.6364, 0.25, 0.3396], ["I", "2e", 0.6621, 0.25, 0.6582], ["I", "2e", 0.6943, 0.25, 0.9913]], "relaxed_in": "r²SCAN+rVV10", "starting_structure": "a measured one from the Crystallography Open Database"}, "values": {"mean_charges_e": {"C": 0.27, "H": 0.06, "B": 2.04, "N": -1.3, "I": -0.24}, "charges_of_unlike_sites_e": {"H1": 0.05, "H2": 0.05, "H3": -0.64, "H4": 0.06, "H5": 0.07, "H6": 0.42, "H7": 0.42, "I1": -0.3, "I2": -0.02, "I3": -0.4}, "mean_basin_volumes_Å3": {"C": 9.8, "H": 6.6, "B": 2.5, "N": 11.4, "I": 47.2}}, "ground_state": {"method": "r²SCAN+rVV10", "program": "our DFT code", "energy_above_hull_meV_per_atom": 112, "magnetic_order": "none"}, "notes_on_the_results": {"notes": ["The remaining notes are on the crystal's structure and ground state.", "In our tests on crystals of molecules, so narrow a gap in r²SCAN+rVV10 was typically 25 to 40% narrower than HSE06's, which may itself be too narrow."]}, "run_times": {"this_property": ["Our DFT code, r²SCAN+rVV10 single point with Bader charges (40 atoms, 80 k-points): 17 s on 16 vCPUs (AMD EPYC)."]}}